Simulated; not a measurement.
{"formula": "RuSbS", "space_group": "P2_1/c", "property": "surface energy and band edges", "of": {"face": "(1 0 0)", "termination": "Sb, with Ru at 0.85 Å beneath it as cut"}, "method": {"name": "r²SCAN on a slab, with HSE06 for the band edges that are marked so", "program": "dft", "known_error": "In our tests on ten faces, ionisation energies were on average 0.4 eV off in HSE06 and 0.8 in r²SCAN, and up to 1.1 and 1.7 too low (MgO), and seven faces' affinities 0.3 and 0.4 eV off on average, and up to 0.9 and 1.2; the surface energy is untested."}, "notes": ["The band edges are the crystal's own, and leave out the face's states in the gap.", "The cut breaks 10.4 Ru–Sb (2.67 Å) bonds per nm², besides 10.4 Sb–S (3.36 Å) contacts, for the two new faces together.", "The slab is bare and stoichiometric. A learned potential (PET-OMat) chose its cut and starting positions, from which r²SCAN relaxed it, with its middle held. A reconstruction may have been missed.", "The values leave out spin–orbit coupling."], "caution": "The crystal's structure or ground state is in some doubt; see the notes after the results.", "values": {"surface_energy_J_per_m2": 1.18, "ionisation_energy_eV": 4.95, "electron_affinity_eV": 3.9, "ionisation_energy_hse06_eV": 5.21, "electron_affinity_hse06_eV": 3.67, "gap_at_face_eV": 0.13, "empty_surface_states_below_conduction_bottom_eV": 0.93, "tensile_surface_stress_averaged_over_directions_N_per_m": 1.0, "outer_atoms_move_out_from_slab_middle_A": {"Sb": -0.01}}, "structure": {"cell": {"a": 6.221, "b": 6.158, "c": 6.232, "beta": 111.59}, "sites": [["Ru", "4e", 0.204, 0.0124, 0.1974], ["Sb", "4e", 0.3506, 0.6287, 0.1291], ["S", "4e", 0.1471, 0.1321, 0.8204]], "relaxed_in": "r²SCAN", "starting_structure": "a calculated one from the Materials Project", "slab": {"atoms": 36, "thickness_A": 17.4, "surface_cell": {"a": 6.16, "b": 6.23, "gamma": 90.0}}}, "ground_state": {"method": "r²SCAN", "program": "dft", "energy_above_hull_meV_per_atom": 0, "magnetic_order": "none"}, "notes_on_the_results": {"notes": ["The band edges in HSE06 rest on its gap for the crystal, of 1.54 eV. In our tests on eight semiconductors of Ru or Ir, HSE06's gaps were 0.3 eV wider than measured on average, and r²SCAN's were the nearer in six.", "Another cut of this face gives 1.27 J/m².", "The remaining notes are on the crystal's structure and ground state.", "Without spin–orbit coupling, a narrow gap in r²SCAN of a compound of Sb, Te, Hg or Tl can be too wide as well as too narrow."]}, "run_times": {"this_property": ["The learned potential PET-OMat, first guess at the structure, which DFT may not use (12 atoms): 10 s on 4 vCPUs (AMD EPYC).", "The learned potential PET-OMat, screening and relaxations of candidate slabs, 3 runs (at most 128 atoms): from 52 s (1 face) to 3.6 min (14 faces) on 16 vCPUs, summing to 5.5 min.", "r²SCAN relaxation in a fixed cell, 9 runs (cell with vacuum): from 11 s (24 atoms, 9 k-points, 6 steps) to 44 s (36 atoms, 36 k-points, 4 steps) on 16 vCPUs (AMD EPYC), summing to 4.2 min.", "r²SCAN relaxation in a fixed cell (36 atoms, 16 k-points, cell with vacuum, 6 steps): 5 s on one H100 GPU.", "r²SCAN single point, 6 runs: from 11 s (12 atoms, 150 k-points) to 90 s (24 atoms, 25 k-points, cell with vacuum) on 4 vCPUs, summing to 3.2 min.", "r²SCAN single point, 10 runs: from 10 s (24 atoms, 16 k-points, cell with vacuum) to 57 s (36 atoms, 81 k-points, cell with vacuum) on 16 vCPUs, summing to 5.0 min.", "r²SCAN single point with band energies, 2 runs (36 atoms, 25 k-points, cell with vacuum): 28 s (bands at 16 k-points) and 40 s (bands at 20 k-points) on 16 vCPUs (AMD EPYC).", "r²SCAN single point with band energies, 2 runs (12 atoms, bands at 1 k-point): 5 s (36 k-points) and 10 s (72 k-points) on 4 vCPUs.", "HSE06 single point with band energies (12 atoms, 72 k-points, bands at 6 k-points): 46 s on 16 vCPUs (AMD EPYC).", "HSE06 single point, 4 runs (24 atoms, cell with vacuum): from 4.3 min (9 k-points) to 27 min (16 k-points) on 16 vCPUs (AMD EPYC), summing to 47 min.", "Together these used 17 vCPU-hours and 5 s of an H100.", "These runs were for 4 cuts of its faces together."]}}